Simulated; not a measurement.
{"formula": "Fe3PdPt6", "space_group": "P2_1/m", "property": "plasma frequency and Fermi velocity", "method": {"name": "r²SCAN", "program": "The DFT code and BoltzTraP2 26.3.1", "known_error": "In our tests on 28 metals, its plasma frequencies missed the measured ones by 13% in the median and were mostly too high, most of all in the magnets Fe and FeSn, at 1.7 and 2.6 times the measured."}, "notes": ["BoltzTraP2 interpolated the bands from 11327 irreducible k-points. The sums over the Fermi surface are at 300 K, without spin–orbit coupling. The plasma frequency is Drude's, unscreened. All electrons are taken to have one mean free path λ, which isn't calculated. Correlations that make electrons heavier are left out.", "These are the figures of the magnetic order that is given, and can change much with that order.", "The remaining notes are on the crystal's structure and ground state.", "r²SCAN puts the magnetic metals Cr, Fe and Co too low in energy beside many of their compounds, so one that has been made can seem unstable, most of all where that element is among its competing phases.", "r²SCAN can give a metal moments that are too large, or that the real one lacks, and can choose the wrong order."], "structure": {"cell": {"a": 8.625, "b": 3.86, "c": 8.696, "beta": 90.41}, "sites": [["Fe", "2e", 0.0509, 0.25, 0.3998], ["Fe", "2e", 0.2488, 0.25, 0.9944], ["Fe", "2e", 0.8523, 0.25, 0.7986], ["Pd", "2e", 0.4509, 0.25, 0.6001], ["Pt", "2e", 0.1368, 0.25, 0.6967], ["Pt", "2e", 0.3345, 0.25, 0.2919], ["Pt", "2e", 0.5609, 0.25, 0.9026], ["Pt", "2e", 0.6545, 0.25, 0.1969], ["Pt", "2e", 0.7637, 0.25, 0.5044], ["Pt", "2e", 0.9567, 0.25, 0.1004]], "relaxed_in": "r²SCAN", "starting_structure": "a calculated one from the Alexandria database"}, "values": {"plasma_frequency_eV": 4.27, "rms_fermi_velocity_1e5_m_per_s": 4.01, "resistivity_times_mean_free_path_1e-16_ohm_m2": 13.7, "lowest_plasma_frequency_eV": 3.77, "highest_plasma_frequency_eV": 4.52, "resistivity_times_mean_free_path_along_best_axis_1e-16_ohm_m2": 11.0, "resistivity_times_mean_free_path_along_worst_axis_1e-16_ohm_m2": 19.1, "spin_polarisation_of_current_percent": 54}, "ground_state": {"method": "r²SCAN", "program": "dft", "energy_above_hull_meV_per_atom": 20, "magnetic_order": "ferromagnetic"}, "notes_on_the_results": {"notes": ["The plasma frequency is 4.52 eV at 2° from [10−1], 4.48 along b and 3.77 at 2° from [101], with a root mean square of 4.27.", "The resistivity times λ is 11.0 × 10⁻¹⁶ Ω m² along b, 13.1 at 11° from [10−1] and 19.1 at 12° from [101], with a harmonic mean of 13.7.", "The mean plasma frequency is 3.74 eV for the majority spin and 2.05 eV for the minority spin, which add in squares. In these sums the two spins have 0.17 and 0.46 states per eV and atom, with root-mean-square velocities of 6.70 and 2.26 × 10⁵ m/s. With one relaxation time, the current's spin polarisation is 54%, in favour of the majority spin."]}, "run_times": {"this_property": ["r²SCAN single point with band energies, 101 runs (20 atoms, 288 k-points, spin-polarised): from 1.7 min (bands at 197 k-points) to 4.8 min (bands at 199 k-points) on 16 vCPUs (Intel Xeon), summing to 4.8 h.", "BoltzTraP2, band interpolation and Boltzmann transport, 4 runs (20 atoms): from 10 s (27 bands, 80 irreducible k-points) to 24 s (27 bands, 1,443 irreducible k-points) on 4 vCPUs (Intel Xeon), summing to 64 s.", "BoltzTraP2, band interpolation and Boltzmann transport, 2 runs (20 atoms, 28 bands): 59 s (3,955 irreducible k-points) and 6.5 min (11,327 irreducible k-points) on 32 vCPUs (Intel Xeon).", "Together these used 80 vCPU-hours."]}}